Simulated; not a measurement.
{"material": "amorphous SiO₂/largely crystalline HfO₂ with an oxide layer of 50% Ga and 50% Zr", "family": "dipole layers between amorphous silica and largely crystalline hafnia", "design": {"dopant": "Zr", "codopant": "Ga", "share": 50}, "added_cations_1e14_per_cm2": {"Ga": 3.63, "Zr": 3.63}, "method": "Learned potentials made this structure. NEP89 quenched the two films, and PET-MAD relaxed them, and then, with every mass set to 25 u, melted the middle of the stack at 5000 K, held it at 3200 K for 4.5 ps, cooled it to 1400 K in 9 ps and then to 100 K, and relaxed it. r²SCAN at 500 eV (PAW, Γ point, dipole correction) then relaxed it for up to 12 steps, towards 0.12 eV/Å. Atoms tagged 0 stayed where the potentials put them, and those tagged 2 moved as one body. The undoped stacks' and crystalline oxides' values were calculated beforehand in the DFT code, with the same PAW files. A threshold shift is the vacuum step of a blank, which is the same stack with a layer of HfO₂, less this stack's.", "check_against_measurements": "This method missed its check: for six elements, differences between mean shifts were 0.32 V off, where 0.25 was allowed and predicting no change gives 0.44. That supports a large change's direction, and not its size. The other quantities are unchecked. No measured shift was compared for Ga. No measured shift was compared for Zr.", "limits": "There is no silicon channel, gate metal or fixed charge, and the layer was put at the interface by hand. The potentials have no explicit long-range electrostatics. PET-MAD's energies favour large dipoles more than r²SCAN's do, so it probably exaggerates differences between layers. The slab's free faces can set its gap. The melt's height is fixed by an assumed volume for each oxide, which the added thickness mostly repeats.", "note": "This is one small glass. Its step scatters from glass to glass by 0.6 to 1.2 V, depending on the layer, so only the mean of many is a prediction. A state's shares are as the DFT code divides it among the atoms, and another division would give other shares.", "zero_of_the_shifts": "The blank only adds HfO₂ to HfO₂, which should shift nothing, yet its vacuum step lies 0.26 ± 0.05 V from that of the stack with no layer, for an unknown cause. So the zero of these shifts is unsure by about that much, and those from the blank were mostly more negative than the measured ones.", "threshold_shift_of_all_cells_V": {"mean": 0.006, "standard_error": 0.062, "cells": 125, "mean_from_the_stack_with_no_layer": 0.278}, "r2SCAN": {"vacuum_step_hafnia_less_silica_eV": -0.787, "slab_gap_eV": 4.268, "highest_filled_state_shares": {"O": 0.95, "Si": 0.0, "Hf": 0.03, "Zr": 0.01, "Ga": 0.01}, "lowest_empty_state_shares": {"O": 0.4, "Si": 0.0, "Hf": 0.57, "Zr": 0.0, "Ga": 0.02}, "threshold_shift_V": -1.003, "largest_force_left_eV_per_angstrom": 0.073, "dopants": {"Ga": {"effective_coordination_number": 4.49, "oxygen_bond_angstrom": 1.909, "share_of_its_oxygens_on_Si": 0.16, "share_of_its_oxygens_on_Hf": 0.68}, "Zr": {"effective_coordination_number": 4.69, "oxygen_bond_angstrom": 2.047, "share_of_its_oxygens_on_Si": 0.13, "share_of_its_oxygens_on_Hf": 0.6}}, "Si_O_Si_bridges": 46, "oxygens_on_one_Si": 4, "O_O_bonds": 0}, "structure_from_the_learned_potentials": {"cell_angstrom": [10.5, 10.5, 29.0], "elements": "O O Si O Si O Si O O O O Si O Si O O Si O O O O O O Si O O O O Si O O O Si Si Si O O Si O O Si O Si O O Si Si O O Si O Si Si O Si Si O O O O O O O O O O O Si O O Si Si Hf O O Hf O Hf Hf O O O O O O Hf O Hf O O O O O Hf Hf O Hf Hf O O Hf Hf O O Hf Hf Hf O O Hf O Hf O O O O O O Hf Hf O O O Hf O Hf O O O O O O O O O O O O Hf O O O Hf Hf Zr O O Ga O O O Ga Ga O O Zr O O O O Zr O O O Zr Ga", "tags": "1110001100010010101011111100111101111010010011000101000010111001101101012222221122122222112122221221112112112121112222121212112111211111211211211111111111111111111111", "positions_angstrom": [[7.374, 2.925, 10.695], [3.205, 5.869, 9.814], [0.069, 5.593, 12.01], [10.055, 2.446, 9.031], [4.059, 4.326, 6.081], [10.076, 6.903, 7.873], [2.296, 6.887, 10.688], [6.634, 0.063, 10.526], [9.13, 8.247, 5.995], [6.52, 6.773, 7.836], [8.006, 0.011, 5.927], [4.65, 8.204, 11.298], [5.602, 4.932, 6.016], [1.937, 6.441, 5.774], [1.067, 7.435, 9.81], [5.473, 0.71, 6.664], [5.778, 5.532, 11.869], [7.048, 4.171, 8.068], [7.248, 6.226, 12.022], [9.766, 10.467, 7.78], [9.164, 0.226, 10.174], [5.53, 8.156, 9.942], [4.024, 0.735, 10.364], [3.914, 1.913, 9.263], [5.402, 2.491, 9.007], [9.676, 6.912, 12.064], [3.003, 5.303, 5.235], [2.064, 6.485, 7.399], [8.075, 10.342, 11.28], [5.236, 4.483, 12.958], [1.176, 4.347, 9.063], [4.81, 6.821, 12.083], [3.913, 1.186, 6.508], [8.248, 7.362, 11.456], [6.445, 3.635, 9.513], [2.43, 2.848, 13.511], [4.794, 3.662, 19.381], [9.46, 9.825, 6.29], [5.772, 4.871, 10.354], [7.665, 1.368, 8.121], [1.809, 9.397, 6.031], [8.058, 7.555, 9.833], [6.841, 5.403, 7.013], [6.835, 9.361, 8.04], [8.103, 8.896, 11.981], [0.234, 3.48, 10.087], [6.793, 7.977, 8.895], [0.389, 10.054, 5.506], [3.007, 0.001, 5.798], [5.282, 0.441, 11.31], [3.948, 2.685, 5.789], [2.784, 4.534, 8.996], [1.074, 7.456, 8.234], [0.328, 6.162, 5.468], [9.141, 1.09, 8.796], [9.542, 6.713, 6.346], [0.322, 7.044, 14.898], [3.537, 4.511, 7.562], [6.086, 8.714, 14.522], [4.992, 1.913, 15.126], [9.906, 4.697, 10.816], [3.166, 1.264, 7.953], [1.465, 8.93, 7.594], [10.394, 2.175, 14.068], [3.071, 8.253, 11.012], [2.218, 7.992, 5.269], [0.281, 4.576, 13.326], [7.211, 2.305, 12.229], [8.254, 5.712, 6.233], [5.65, 1.659, 12.324], [6.946, 0.243, 7.17], [0.89, 2.952, 13.077], [9.862, 8.848, 23.327], [2.858, 2.35, 21.758], [8.107, 4.754, 23.754], [8.11, 0.94, 22.239], [9.856, 2.352, 21.756], [4.609, 0.94, 22.242], [6.405, 2.702, 16.533], [8.087, 1.468, 19.989], [2.858, 7.598, 21.742], [1.11, 9.992, 23.759], [8.145, 6.805, 20.097], [8.113, 9.996, 23.76], [9.86, 5.071, 21.939], [6.36, 8.849, 23.331], [6.358, 10.325, 21.95], [1.111, 6.186, 22.222], [4.664, 8.882, 19.93], [4.517, 7.234, 16.662], [4.606, 9.996, 23.765], [6.753, 9.071, 18.394], [9.865, 7.598, 21.739], [2.86, 3.604, 23.34], [6.359, 3.607, 23.335], [8.107, 2.31, 23.711], [3.042, 2.639, 19.528], [9.858, 3.604, 23.338], [9.861, 10.325, 21.943], [9.558, 4.229, 18.828], [4.702, 10.368, 18.535], [8.26, 5.145, 17.514], [4.611, 2.308, 23.715], [8.011, 3.959, 15.928], [6.268, 7.534, 19.63], [1.11, 0.939, 22.238], [9.958, 2.412, 19.633], [1.079, 6.38, 20.095], [1.11, 7.55, 23.698], [9.977, 7.728, 19.684], [1.11, 4.748, 23.755], [1.024, 5.016, 18.349], [0.27, 4.614, 16.512], [1.208, 8.916, 19.844], [6.36, 5.072, 21.934], [8.112, 7.556, 23.693], [6.355, 2.351, 21.755], [2.861, 5.068, 21.941], [2.884, 7.747, 19.63], [8.11, 6.189, 22.22], [2.526, 6.541, 17.974], [4.611, 4.753, 23.756], [6.285, 1.253, 18.044], [2.859, 8.847, 23.33], [6.426, 6.218, 18.071], [4.374, 5.361, 17.843], [1.105, 2.305, 23.712], [2.8, 4.035, 17.959], [3.055, 9.159, 18.101], [8.316, 9.352, 16.216], [6.362, 7.601, 21.741], [2.916, 1.095, 18.221], [1.017, 1.067, 20.115], [7.085, 3.616, 18.276], [7.957, 1.449, 15.984], [9.977, 6.657, 17.955], [4.613, 7.555, 23.693], [10.041, 1.225, 17.951], [8.199, 0.2, 17.687], [2.86, 10.323, 21.946], [3.178, 9.316, 14.921], [3.164, 3.197, 9.853], [4.61, 6.187, 22.22], [1.158, 10.336, 18.398], [6.45, 8.063, 16.325], [4.511, 6.354, 19.92], [2.804, 5.154, 14.967], [6.311, 2.486, 19.691], [9.546, 9.333, 18.571], [8.146, 0.974, 12.419], [4.898, 9.599, 12.179], [2.892, 8.292, 16.422], [8.807, 2.659, 14.791], [1.041, 9.01, 16.749], [0.771, 2.708, 11.442], [9.825, 7.952, 16.298], [5.224, 9.94, 16.577], [4.697, 1.203, 20.132], [5.08, 4.286, 16.254], [1.625, 6.047, 11.881], [4.043, 3.756, 14.407], [7.642, 3.217, 13.441], [1.223, 3.562, 19.8], [8.06, 6.772, 16.166], [4.834, 10.239, 14.671], [1.019, 5.386, 15.056]]}, "structure_after_r2SCAN": {"cell_angstrom": [10.5, 10.5, 29.0], "elements": "O O Si O Si O Si O O O O Si O Si O O Si O O O O O O Si O O O O Si O O O Si Si Si O O Si O O Si O Si O O Si Si O O Si O Si Si O Si Si O O O O O O O O O O O Si O O Si Si Hf O O Hf O Hf Hf O O O O O O Hf O Hf O O O O O Hf Hf O Hf Hf O O Hf Hf O O Hf Hf Hf O O Hf O Hf O O O O O O Hf Hf O O O Hf O Hf O O O O O O O O O O O O Hf O O O Hf Hf Zr O O Ga O O O Ga Ga O O Zr O O O O Zr O O O Zr Ga", "tags": "1110001100010010101011111100111101111010010011000101000010111001101101012222221122122222112122221221112112112121112222121212112111211111211211211111111111111111111111", "positions_angstrom": [[7.372, 2.916, 10.641], [3.219, 5.895, 9.78], [0.082, 5.596, 11.957], [10.055, 2.446, 9.031], [4.059, 4.326, 6.081], [10.076, 6.903, 7.873], [2.312, 6.901, 10.669], [6.674, 0.06, 10.503], [9.13, 8.247, 5.995], [6.52, 6.773, 7.836], [8.006, 0.011, 5.927], [4.664, 8.209, 11.298], [5.602, 4.932, 6.016], [1.937, 6.441, 5.774], [1.077, 7.456, 9.805], [5.473, 0.71, 6.664], [5.825, 5.557, 11.824], [7.048, 4.171, 8.068], [7.286, 6.257, 11.983], [9.766, 10.467, 7.78], [9.197, 0.224, 10.165], [5.531, 8.15, 9.932], [4.047, 0.755, 10.354], [3.91, 1.93, 9.259], [5.39, 2.509, 8.978], [9.717, 6.93, 11.999], [3.003, 5.303, 5.235], [2.064, 6.485, 7.399], [8.11, 10.355, 11.276], [5.326, 4.464, 12.874], [1.187, 4.354, 9.024], [4.844, 6.829, 12.08], [3.913, 1.186, 6.508], [8.284, 7.392, 11.427], [6.437, 3.645, 9.495], [2.506, 2.937, 13.45], [4.997, 3.908, 19.129], [9.46, 9.825, 6.29], [5.79, 4.906, 10.308], [7.665, 1.368, 8.121], [1.809, 9.397, 6.031], [8.079, 7.591, 9.809], [6.841, 5.403, 7.013], [6.835, 9.361, 8.04], [8.156, 8.914, 11.975], [0.246, 3.494, 10.055], [6.793, 7.977, 8.895], [0.389, 10.054, 5.506], [3.007, 0.001, 5.798], [5.318, 0.441, 11.271], [3.948, 2.685, 5.789], [2.792, 4.548, 8.992], [1.074, 7.456, 8.234], [0.328, 6.162, 5.468], [9.141, 1.09, 8.796], [9.542, 6.713, 6.346], [0.488, 7.23, 14.633], [3.537, 4.511, 7.562], [6.278, 8.938, 14.335], [5.096, 2.086, 15.052], [9.905, 4.702, 10.772], [3.166, 1.264, 7.953], [1.465, 8.93, 7.594], [10.484, 2.182, 13.977], [3.087, 8.255, 11.016], [2.218, 7.992, 5.269], [0.306, 4.603, 13.279], [7.239, 2.33, 12.186], [8.254, 5.712, 6.233], [5.691, 1.641, 12.309], [6.946, 0.243, 7.17], [0.971, 2.997, 13.019], [10.08, 9.146, 23.091], [3.077, 2.648, 21.523], [8.326, 5.052, 23.518], [8.329, 1.238, 22.003], [10.075, 2.65, 21.52], [4.828, 1.238, 22.006], [6.57, 2.924, 16.367], [8.299, 1.714, 19.771], [3.077, 7.896, 21.506], [1.328, 10.29, 23.523], [8.364, 7.079, 19.872], [8.332, 10.294, 23.524], [10.079, 5.369, 21.704], [6.579, 9.147, 23.095], [6.577, 10.623, 21.714], [1.33, 6.484, 21.986], [4.868, 9.135, 19.7], [4.769, 7.45, 16.49], [4.825, 10.294, 23.529], [6.993, 9.304, 18.207], [10.084, 7.896, 21.504], [3.079, 3.902, 23.104], [6.578, 3.905, 23.099], [8.326, 2.608, 23.475], [3.23, 2.898, 19.299], [10.077, 3.902, 23.102], [10.08, 10.623, 21.708], [9.759, 4.512, 18.663], [4.879, 10.621, 18.327], [8.485, 5.37, 17.292], [4.83, 2.606, 23.48], [8.185, 4.171, 15.723], [6.487, 7.775, 19.4], [1.329, 1.237, 22.002], [10.157, 2.673, 19.401], [1.317, 6.661, 19.852], [1.328, 7.848, 23.462], [10.187, 8.002, 19.453], [1.329, 5.046, 23.52], [1.206, 5.287, 18.154], [0.386, 4.827, 16.347], [1.421, 9.195, 19.607], [6.578, 5.37, 21.698], [8.331, 7.854, 23.457], [6.574, 2.649, 21.519], [3.08, 5.366, 21.706], [3.086, 8.03, 19.4], [8.329, 6.487, 21.984], [2.686, 6.86, 17.662], [4.83, 5.051, 23.52], [6.458, 1.492, 17.871], [3.078, 9.145, 23.094], [6.664, 6.429, 17.87], [4.59, 5.619, 17.636], [1.324, 2.603, 23.476], [2.988, 4.332, 17.754], [3.247, 9.43, 17.87], [8.527, 9.578, 16.029], [6.58, 7.899, 21.505], [3.112, 1.365, 17.983], [1.236, 1.351, 19.872], [7.322, 3.838, 18.078], [8.078, 1.638, 15.821], [10.186, 6.928, 17.726], [4.832, 7.853, 23.457], [10.229, 1.492, 17.716], [8.376, 0.421, 17.512], [3.078, 10.621, 21.71], [3.363, 9.447, 14.808], [3.175, 3.219, 9.857], [4.829, 6.485, 21.985], [1.341, 10.608, 18.156], [6.673, 8.286, 16.12], [4.695, 6.615, 19.666], [2.922, 5.337, 14.812], [6.515, 2.747, 19.476], [9.731, 9.626, 18.422], [8.172, 1.003, 12.393], [4.918, 9.613, 12.133], [3.05, 8.397, 16.287], [8.939, 2.818, 14.652], [1.194, 9.233, 16.563], [0.833, 2.745, 11.391], [10.022, 8.181, 16.038], [5.468, 10.147, 16.407], [4.882, 1.474, 19.911], [5.262, 4.503, 16.069], [1.645, 6.019, 11.826], [4.118, 3.866, 14.35], [7.727, 3.299, 13.323], [1.42, 3.83, 19.578], [8.274, 6.987, 15.939], [4.975, 10.427, 14.533], [1.144, 5.572, 14.886]]}, "run_times": ["melt and quench of 2 cells with the learned potential PET-MAD, 64 runs (166 atoms): 2,154 to 4,766 s each on 4 vCPUs (AMD EPYC, Intel Xeon).", "r²SCAN relaxation, 128 runs (166 atoms): 99 to 749 s each on 16 vCPUs (AMD EPYC, Intel Xeon).", "HSE06 single point, 4 runs (166 atoms): 464 to 892 s each on 16 vCPUs (AMD EPYC, Intel Xeon)."]}